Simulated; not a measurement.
{"formula": "KTl2F3", "space_group": "Immm", "property": "relaxed structure and formation energy", "method": {"name": "r²SCAN", "program": "our DFT code", "known_error": "On oxides and halides in our tests, it missed measured formation enthalpies by 0.07 eV per atom and volumes by 1% on average. Its competing phases and elements may have used any of our builds. Put on one zero, their energies agreed within 0.13 meV per atom in nine of ten, but about one magnetic run in fifty ended in another state."}, "notes": ["A learned potential took the relaxation's first steps, and DFT finished it. No distortion of lower symmetry was looked for, except any that an order of spins or orbitals brings, so the crystal may be unstable against one.", "The values with spin–orbit coupling rest on a further run, with no atom moved. All the others leave it out. In our tests on six compounds, our DFT code and VASP differed by 0.01 eV per atom on average in the coupling's effect on the formation energy.", "The hull is built from a list of measured and predicted phases of these elements, in the same method. Most of those were relaxed by a learned potential and then loosely by DFT, which in a few left the potential's cell as it was.", "Without spin–orbit coupling, which lowers free atoms of Tl, Pb, Bi and Po, the cohesive energy is too high.", "A label such as F1 counts that element's sites, in the structure's order.", "The formation energy is relative to bcc K, hcp Tl and F₂ molecules.", "Our list of phases has no other structure of this formula, so none was compared.", "Without spin–orbit coupling, the gap in r²SCAN of a halide of Tl or Pb is typically about 10% too narrow.", "With spin–orbit coupling a gap in r²SCAN is usually too narrow, so it needn't be nearer the real one than the gap without."], "values": {"formation_energy_eV_per_atom": -2.194, "energy_above_hull_meV_per_atom": 37, "cohesive_energy_eV_per_atom": 3.47, "band_gap_eV": 3.19, "gap_is_direct": false, "least_direct_gap_eV": 3.21, "density_g_per_cm3": 6.78, "volume_Å3_per_atom": 20.61, "magnetic_order": "none", "formation_energy_with_spin_orbit_eV_per_atom": -2.133, "band_gap_with_spin_orbit_eV": 2.98, "least_direct_gap_with_spin_orbit_eV": 2.99, "dimensions_of_bonding": 3, "is_polar": false, "nearest_neighbours_Å": {"K–F": 2.64, "Tl–F": 2.73}, "neighbours": {"K": "6 F (4 at 2.64 and 2 at 2.73 Å) [KF₆ octahedron, angles 86 to 94°]", "Tl": "6 F (2 at 2.73, 2 at 2.76 and 2 at 2.85 Å) [TlF₆ octahedron, angles 85 to 93°]", "F1": "2 K at 2.73 Å and 4 Tl at 2.76 Å", "F2": "2 K at 2.64 Å and 4 Tl (2 at 2.73 and 2 at 2.85 Å)"}, "shortest_distances_of_other_pairs_Å": {"K–K": 3.85, "Tl–Tl": 3.85, "K–Tl": 3.88}, "lowest_mixture_of_other_formulas": [{"formula": "TlF", "space_group": "Pbcm", "share_of_atoms": 0.667, "formation_energy_eV_per_atom": -1.882, "structure_is_from": "the Materials Project"}, {"formula": "KF", "space_group": "Fm-3m", "share_of_atoms": 0.333, "formation_energy_eV_per_atom": -2.929, "structure_is_from": "the Materials Project"}], "energy_above_that_mixture_meV_per_atom": 37}, "structure": {"cell": {"a": 3.854, "b": 5.455, "c": 11.765}, "sites": [["K", "2a", 0, 0, 0], ["Tl", "4i", 0, 0, 0.3324], ["F", "2d", 0.5, 0, 0.5], ["F", "4j", 0.5, 0, 0.1536]], "relaxed_in": "r²SCAN", "before_relaxation": {"source": "a calculated one from the Alexandria database", "space_group": "Immm", "cell": {"a": 3.933, "b": 5.567, "c": 11.97}, "sites": [["K", "2a", 0, 0, 0], ["Tl", "4i", 0, 0, 0.333], ["F", "2d", 0.5, 0, 0.5], ["F", "4j", 0.5, 0, 0.1552]]}}, "notes_on_the_results": {"notes": ["Through its 6 F, Tl shares edges with 7 Tl, and corners with 4 Tl (Tl–F–Tl 173 to 180°). That count leaves out K.", "The relaxed crystal is itself among the listed phases, one from Alexandria.", "No moments survive from a start with parallel spins.", "The band gap is indirect, from the zone-boundary point k = (0.5, 0.5, 0.5) to a point near k = (0, 0.59, 0). The least direct gap lies at the zone-boundary point k = (0.5, 0.5, 0). Here k is in the reciprocal axes of the conventional cell."]}, "run_times": {"relaxation_and_ground_state": ["The learned potential PET-MAD, first guess at the structure, which DFT may not use (6 atoms): 10 s on 4 vCPUs (AMD EPYC).", "Our DFT code, r²SCAN single point, 3 runs (6 atoms): from 5 s (48 k-points) to 10 s (320 k-points) on 4 vCPUs (Intel Xeon), summing to 23 s.", "Our DFT code, r²SCAN relaxation (6 atoms, 72 k-points, 5 steps): 9 s on 4 vCPUs (Intel Xeon).", "Our DFT code, r²SCAN single point with band energies, 3 runs (6 atoms, 72 k-points): from 6 s (bands at 13 k-points) to 11 s (bands at 97 k-points) on 4 vCPUs (Intel Xeon), summing to 24 s.", "Our DFT code, r²SCAN+SOC single point with band energies (6 atoms, 48 k-points, bands at 12 k-points): 10 s on 4 vCPUs (Intel Xeon).", "Our DFT code, r²SCAN+SOC single point with band energies (6 atoms, 48 k-points, with a search for the band edges over many further k-points): 11 s on 16 vCPUs (Intel Xeon).", "Together these used 8.0 vCPU-minutes."]}}